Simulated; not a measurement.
{"series": "A radical breaks one of a surface atom's bonds (the surface: Si(100)-(2×1), with one Cl on each dimer atom; the site: 1; the bond: to *Si (a back bond); the atom's end groups: Cl; the atom's bonds to the solid: 3; the atom that the radical attacks: the reacting one)", "what_changes": "the etchant", "about": "These values are gathered from the members' own records, and the series may have further members that aren't given here. A pair of members is compared in the methods that have both. The methods disagree on it if two put it in opposite orders, each by more than any stated margin, and it's otherwise too close to tell if one is within that margin. Signs are counted likewise. A percentage is null where the mean size is within the margin. Agreement between methods doesn't show that they're right.", "quantities": [{"quantity": "the adsorption energy, in eV", "methods_and_checks": ["Plane-wave PAW DFT on slabs in the DFT code, with no zero-point terms. A learned potential proposed the structures, r²SCAN+rVV10 converged them, and any other method is a single point on those. For five abstractions of H from silanes and germane by H or Br atoms in the gas, whose measured activation energies are 0.03 to 0.22 eV, r²SCAN+rVV10 and HSE06-D3(BJ) gave no barrier, and CCSD(T) on r²SCAN+rVV10's paths was 67% too low, so all missed our mark. The highest step of one atom's removal didn't predict the measured activation energies of eight whole etches of Si and SiO₂, and missed our mark. Three of those, all by halogens or their atoms, had a stage for which no path to a stable product was found, and the other five were off by 0.8 eV on average (about 80%). RPBE has no dispersion term, so can put a state that dispersion binds, as it does a large adsorbed molecule, far too high. The methods' agreement is therefore also counted without it. A value “on a cluster” is a hybrid's on the slab, corrected to the named method on a cluster that is cut from it, and so isn't independent of that hybrid's."], "members": [{"member": "Cl", "note": "Its own record lists a doubt.", "r²SCAN+rVV10": -0.26, "CCSD(T) on a cluster": -0.11, "rev-vdW-DF2": -0.4, "ωB97M-V on a cluster": -0.11}, {"member": "H", "note": "Its own record lists a doubt. A search for the etchant's first reaction there has a record of its own.", "r²SCAN+rVV10": -0.07, "CCSD(T) on a cluster": -0.02, "HSE06-D3(BJ)": -0.03, "rev-vdW-DF2": -0.07, "RPBE": 0.07, "ωB97M-V on a cluster": 0.0}]}, {"quantity": "the reaction energy, in eV", "methods_and_checks": ["Plane-wave PAW DFT on slabs in the DFT code, with no zero-point terms. A learned potential proposed the structures, r²SCAN+rVV10 converged them, and any other method is a single point on those. For five abstractions of H from silanes and germane by H or Br atoms in the gas, whose measured activation energies are 0.03 to 0.22 eV, r²SCAN+rVV10 and HSE06-D3(BJ) gave no barrier, and CCSD(T) on r²SCAN+rVV10's paths was 67% too low, so all missed our mark. The highest step of one atom's removal didn't predict the measured activation energies of eight whole etches of Si and SiO₂, and missed our mark. Three of those, all by halogens or their atoms, had a stage for which no path to a stable product was found, and the other five were off by 0.8 eV on average (about 80%). RPBE has no dispersion term, so can put a state that dispersion binds, as it does a large adsorbed molecule, far too high. The methods' agreement is therefore also counted without it. A value “on a cluster” is a hybrid's on the slab, corrected to the named method on a cluster that is cut from it, and so isn't independent of that hybrid's."], "members": [{"member": "Cl", "note": "Its own record lists a doubt.", "r²SCAN+rVV10": -1.44, "CCSD(T) on a cluster": -1.16, "HSE06-D3(BJ)": -1.37, "rev-vdW-DF2": -1.44, "RPBE": -0.69, "ωB97M-V on a cluster": -1.34}, {"member": "H", "note": "Its own record lists a doubt. A search for the etchant's first reaction there has a record of its own.", "r²SCAN+rVV10": -0.9, "CCSD(T) on a cluster": -0.81, "HSE06-D3(BJ)": -0.82, "rev-vdW-DF2": -0.98, "RPBE": -0.6, "ωB97M-V on a cluster": -0.87}], "agreement": {"margin": 0.03, "all methods but CCSD(T) on a cluster and RPBE and ωB97M-V on a cluster": {"on_each_member's_sign": {"agree": 2, "disagree": 0}, "on_each_pair's_order": {"agree": 1, "disagree": 0}}, "all methods": {"on_each_member's_sign": {"agree": 2, "disagree": 0}, "on_each_pair's_order": {"agree": 1, "disagree": 0}}, "HSE06-D3(BJ) against r²SCAN+rVV10": {"on_each_member's_sign": {"agree": 2, "disagree": 0}, "on_each_pair's_order": {"agree": 1, "disagree": 0}, "mean_difference": 0.075, "mean_absolute_difference_as_percent_of_the_mean_size": 6.4, "mean_absolute_difference_in_changes_between_members_as_percent_of_their_mean_size": 1.9}, "rev-vdW-DF2 against r²SCAN+rVV10": {"on_each_member's_sign": {"agree": 2, "disagree": 0}, "on_each_pair's_order": {"agree": 1, "disagree": 0}, "mean_difference": -0.04, "mean_absolute_difference_as_percent_of_the_mean_size": 3.4, "mean_absolute_difference_in_changes_between_members_as_percent_of_their_mean_size": 14.8}, "CCSD(T) on a cluster against r²SCAN+rVV10": {"on_each_member's_sign": {"agree": 2, "disagree": 0}, "on_each_pair's_order": {"agree": 1, "disagree": 0}, "mean_difference": 0.185, "mean_absolute_difference_as_percent_of_the_mean_size": 15.8, "mean_absolute_difference_in_changes_between_members_as_percent_of_their_mean_size": 35.2}, "RPBE against r²SCAN+rVV10": {"on_each_member's_sign": {"agree": 2, "disagree": 0}, "on_each_pair's_order": {"agree": 1, "disagree": 0}, "mean_difference": 0.525, "mean_absolute_difference_as_percent_of_the_mean_size": 44.9, "mean_absolute_difference_in_changes_between_members_as_percent_of_their_mean_size": 83.3}, "ωB97M-V on a cluster against r²SCAN+rVV10": {"on_each_member's_sign": {"agree": 2, "disagree": 0}, "on_each_pair's_order": {"agree": 1, "disagree": 0}, "mean_difference": 0.065, "mean_absolute_difference_as_percent_of_the_mean_size": 5.6, "mean_absolute_difference_in_changes_between_members_as_percent_of_their_mean_size": 13.0}}}]}